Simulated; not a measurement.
{"step": "CH3CCHC* → CH2CCHC* + H*", "face": "θ-CuAl₂(101)", "about": "Part of a network of reactions for the thermal atomic layer deposition of CuAl2 on itself. The slab was cut from the crystal at rev-vdW-DF2's lattice (a = 6.044, c = 4.870 Å), and is 6.3 Å thick, with its lowest 42% of atoms held and Al and Cu outermost. In rev-vdW-DF2 its surface energy is 20% above that of the lowest face that was tried, (001), at chemical potentials midway between those of the film's equilibria with its two neighbouring solids. In rev-vdW-DF2's tests of this slab with Cl, CO and an adatom, a finer k-mesh than the energies' moved an energy of adsorption by up to 0.03 eV (2.5%), a wider cell (where the site was the same) by 0.01 eV (1.1%), and more held layers by 0.11 eV (10.4%), where the percentages are of those energies' mean size. By rev-vdW-DF2's static energies this ending would take up more Al even at the film's Al-poor limit, so a lone fragment here binds to a face that would probably be partly covered. The film is taken to be this form of the crystal, though it may grow in another, or be amorphous.", "method": "Plane-wave PAW DFT in our DFT code. rev-vdW-DF2 made the structures and vibrations, from starts that learned potentials proposed, and r²SCAN+rVV10, optB88-vdW and RPBE are single points on those structures. optB88-vdW is close kin to rev-vdW-DF2, so their agreement shows little, and RPBE has no dispersion, so it binds large fragments too weakly. A star marks what is adsorbed. Each fragment is alone in its cell on a clean face, where a film that grows is crowded and rough. Energies are electronic, with no zero-point energy unless they say so. The slab is Al48Cu24, with its lowest 30 atoms held, in a cell of 1.41 nm² by 22.5 Å, with a dipole correction. Its k-mesh is 2×2 shifted for structures and 3×3 shifted for energies, which are extrapolated from a Gaussian smearing of 0.2 eV. Each energy had a search for lower electronic states. rev-vdW-DF2's also tested for a magnet, and the other methods have spin only where it found one. Wavenumbers are with the slab held still, so by the reduced mass the stretch of a bond to one of its atoms is too low, by up to about half where that atom is much the lighter. Reactants and products are each at their lowest found, and apart, from runs that aren't among those timed here. Atoms count as bonded within 1.22 times the sum of their covalent radii plus 0.1 Å, and hollows of different stacking aren't told apart.", "search": "The learned potential PET-MAD began 18 scans and 40 guesses with the bonds half made, and refined the lowest, which it also tried at 24 other places. Another learned potential climbed from 32 copies of the lowest tops. DFT tried 3 of the lowest paths, and a lower one may exist. Moves between sites and conformers are taken to be faster than the step. One calculator jumped between all these structures, which is the likely cause of any warning on its trajectory's energy.", "known_errors": ["Against 15 barriers of small molecules on Ru, Rh, Ir and NiAl, derived from measurements (three are those of functionals that match molecular beams, one of them RPBE), the mean absolute error was 0.41 eV (46% of the mean size) in rev-vdW-DF2, 0.50 (55%) in r²SCAN+rVV10, 0.35 (39%) in optB88-vdW and 0.16 (18%) in RPBE. On average rev-vdW-DF2 put the 7 from the gas 0.56 eV (77%) too low, the 5 splittings on the surface 0.29 eV (31%) too low and the 3 recombinations 0.28 eV (22%) too high. In rev-vdW-DF2, 29 differences between them of over 0.2 eV (0.87 on average) were 58% off, and 86% had the right sign. So rev-vdW-DF2 missed our pass mark (0.2 eV and 25%, with differences under 50% off and 85% right in sign). RPBE met it. Trends between faces are barely tested. No measured case had a halogen, a precursor or a large ligand, or was on Mo or a silicide.", "A random 162 steps were searched again on PET-MAD alone, about three times as hard and from another seed. In rev-vdW-DF2 its top was over 0.1 eV lower (about 14% of a typical barrier) in 24, and that much higher in 11. Only 10 of the lower ones were converged saddles that lead to the products, and those were at most 0.5 eV lower.", "As a test of the program alone, VASP made r²SCAN+rVV10 single points on the same structures for 1099 steps of smaller fragments without spin. Its barriers differed from our DFT code's by a mean 0.004 eV (0.6% of their mean size), and by at most 0.03."], "outcome": "The top is a saddle that was converged on DFT's forces, with a negative curvature along its mode. DFT relaxations from its two sides gave the structures before and after it. Those could stop at 0.05 eV/Å, so either may be a shelf and no true minimum.", "top_above_the_reactants_eV": {"rev-vdW-DF2": 1.48, "r²SCAN+rVV10": 1.39, "optB88-vdW": 1.53, "RPBE": 1.63, "range": "0.24 eV, 16% of their mean size (0.14 eV without RPBE)"}, "reaction_energy_eV": {"rev-vdW-DF2": 0.7, "r²SCAN+rVV10": 0.53, "optB88-vdW": 0.72, "RPBE": 0.85, "range": "0.32 eV, 46% of their mean size (0.19 eV without RPBE)", "signs": "agree"}, "rates": {"about": "By transition-state theory, at kT/h over the highest in free energy of the top and the two sides, with no tunnelling, diffusion or count of equivalent paths. Where two fragments meet, a constant is per site, and is to be multiplied by both coverages. The adsorbate's atoms vibrate harmonically on a rigid slab, with imaginary modes and those under 50 cm⁻¹ raised to that, which understates the entropy of what is loosely bound.", "°C": [200, 300, 400], "forward": {"rev-vdW-DF2_zero_point_change_to_the_top_eV": -0.17, "rev-vdW-DF2_prefactor_over_the_top_at_300_°C_per_s": "3.6e+12", "log10_rate_constant_per_s": {"rev-vdW-DF2": [-1.5, 1.0, 2.8], "r²SCAN+rVV10": [-0.5, 1.8, 3.4], "optB88-vdW": [-2.0, 0.6, 2.4], "RPBE": [-3.1, -0.3, 1.7], "range": [2.6, 2.1, 1.7], "range_without_RPBE": [1.5, 1.2, 1.0]}}, "backward": {"rev-vdW-DF2_zero_point_change_to_the_top_eV": -0.03, "rev-vdW-DF2_prefactor_over_the_top_at_300_°C_per_s": "7.8e+12", "log10_rate_constant_per_s": {"rev-vdW-DF2": [4.9, 6.3, 7.3], "r²SCAN+rVV10": [4.0, 5.6, 6.7], "optB88-vdW": [4.6, 6.1, 7.1], "RPBE": [4.8, 6.3, 7.3], "range": [0.9, 0.7, 0.6], "range_without_RPBE": [0.9, 0.7, 0.6]}}}, "in_rev-vdW-DF2": {"apart": {"CH3CCHC*": "C to 3 Al; C to 1 Cu; C to 1 Al and 1 Cu", "CH2CCHC*": "C to 3 Al; C to 1 Al and 1 Cu; C to 1 Cu", "H*": "H to 1 Al and 1 Cu"}, "along_the_path": {"before": {"eV_against_the_top_on_the_structures_mesh": -1.5, "parting_C5–H6_Å": 1.1, "bonded": "C to 3 Al; C to 1 Cu; C to 1 Al and 1 Cu"}, "top": {"eV_against_the_top_on_the_structures_mesh": 0.0, "parting_C5–H6_Å": 1.69, "bonded": "C to 3 Al; C to 1 Al and 1 Cu; C to 1 Cu; H to 1 Cu"}, "after": {"eV_against_the_top_on_the_structures_mesh": -0.28, "parting_C5–H6_Å": 2.48, "bonded": "C to 3 Al; C to 1 Al and 1 Cu; C to 1 Cu; H to 1 Al and 1 Cu"}}, "at_the_top": {"bonds_to_the_slab_Å": {"C1–Al(s)": [1.98, 2.03, 2.12], "C4–Al(s)": [2.0], "C4–Cu(s)": [2.14], "C5–Cu(s)": [2.27], "H6–Cu(s)": [1.64]}, "own_bonds_Å": {"C1–C2": 1.43, "C2–H3": 1.11, "C2–C4": 1.43, "C4–C5": 1.43, "C5–H7": 1.09, "C5–H8": 1.1}, "bader_charge_e": -2.88, "bader_charges_e": {"C1": -1.78, "C2": -0.08, "H3": 0.01, "C4": -0.7, "C5": -0.11, "H6": -0.29, "H7": 0.04, "H8": 0.05}, "work_function_eV": {"clean": 4.6, "with_it": 4.3}, "d_band_centre_of_the_bonded_atoms_when_clean_eV": -3.3, "largest_move_of_a_slab_atom_Å": 0.65, "wavenumbers_cm-1": "1049i 174 200 252 271 352 419 449 464 515 643 800 861 963 1014 1136 1186 1238 1337 1407 1428 2880 2980 3081", "structure_Å": "C1 0.00 0.00 0.14; C2 1.08 -0.03 1.07; H3 1.14 -0.88 1.78; C4 2.16 0.91 1.16; C5 3.31 0.54 1.93; H6 4.26 -0.61 1.12; H7 4.10 1.27 2.12; H8 3.20 -0.22 2.71; Al(s) 1.01 -0.14 -1.72; Al(s) -1.01 1.61 -0.42; Al(s) -1.04 -1.73 -0.10; Cu(s) 3.35 -0.24 -0.20; Al(s) 2.01 2.48 -0.06"}}, "run_times": ["a search for a fragment's poses with the learned potential PET-MAD (80 atoms): 515 s on 16 vCPUs (AMD EPYC).", "a search for a step's saddles with the learned potential PET-MAD (80 atoms): 881 s on 16 vCPUs (AMD EPYC).", "rev-vdW-DF2 search for a saddle and its ends in our DFT code, with the learned potential PET-MAD choosing the steps (80 atoms): 1,192 s on 16 vCPUs (Intel Xeon).", "rev-vdW-DF2 relaxation of a slab in our DFT code (72 atoms): 53 s on 16 vCPUs (Intel Xeon).", "rev-vdW-DF2 single point on a slab in our DFT code, with a search for lower electronic states, 3 runs (72 to 80 atoms): 18 to 276 s each on 16 vCPUs (AMD EPYC, Intel Xeon).", "r²SCAN+rVV10 single point on a slab in our DFT code, with a search for lower electronic states, 2 runs (72 to 80 atoms): 152 to 217 s each on 16 vCPUs (Intel Xeon).", "optB88-vdW single point on a slab in our DFT code, with a search for lower electronic states, 2 runs (72 to 80 atoms): 28 to 84 s each on 16 vCPUs (AMD EPYC).", "RPBE single point on a slab in our DFT code, with a search for lower electronic states, 2 runs (72 to 80 atoms): 21 to 35 s each on 16 vCPUs (AMD EPYC).", "searches for saddles and their ends with a learned potential, and not DFT (80 atoms): 29 s on one shared H100.", "rev-vdW-DF2 force constants of an adsorbate by finite differences in our DFT code, 2 runs (80 atoms): 376 to 388 s each on 16 vCPUs (AMD EPYC, Intel Xeon)."]}